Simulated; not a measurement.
{"formula": "MgAgAu2", "space_group": "Pmmn", "property": "electric field gradients and quadrupole couplings", "method": {"name": "r²SCAN", "program": "dft", "known_error": "These runs use's own PAW data, which differ from the ground state's."}, "notes": ["The gradients are for atoms at rest. Vzz is the tensor's principal value of largest size. A coupling is the size of eQVzz/h, for the isotope's tabulated quadrupole moment Q (Stone, IAEA, INDC(NDS)-0833, 2021).", "Spin–orbit coupling is left out, which can move the gradients at and beside Au. In our tests it moved some heavy elements' by next to nothing, and Bi's in Bi₂Se₃ by over half."], "caution": "Some of these results are doubtful; see the notes after them.", "values": {"sites": {"Mg": {"Vzz_1e21_V_per_m2": -0.18, "asymmetry": 0.49, "isotope": "25Mg", "quadrupole_coupling_size_MHz": 0.846, "highest_NQR_line_MHz": 0.243}, "Ag": {"Vzz_1e21_V_per_m2": 3.09, "asymmetry": 0.35}, "Au": {"Vzz_1e21_V_per_m2": -6.62, "asymmetry": 0.13, "Vzz_axis": "along b (towards a neighbouring Au)", "isotope": "197Au", "quadrupole_coupling_size_MHz": 87.5, "highest_NQR_line_MHz": 43.9}}}, "structure": {"origin_choice": 2, "cell": {"a": 4.752, "b": 5.82, "c": 5.012}, "sites": [["Mg", "2a", 0.25, 0.25, 0.1781], ["Ag", "2b", 0.25, 0.75, 0.1746], ["Au", "4e", 0.25, -0.0006, 0.6794]], "relaxed_in": "r²SCAN", "starting_structure": "a calculated one from the Alexandria database"}, "ground_state": {"method": "r²SCAN", "program": "dft", "energy_above_hull_meV_per_atom": 1, "magnetic_order": "none"}, "notes_on_the_results": {"notes": ["At Au, a coarser mesh of k-points changes the gradient by 7%.", "Among the atoms of Au, Vzz lies along 2 different directions.", "By Löwdin's projections in the DFT code, Au's d orbitals hold 9.81 electrons, and dxy + dx²−y² − (dxz + dyz)/2 − dz² is +0.01, with z along the axis of Vzz. These counts move charge from anions to cations, so they compare only between sites with like neighbours, and to about 0.03 electron. A positive imbalance makes Vzz more positive, but uneven p orbitals, which aren't counted, often outweigh it.", "The gradient at Au is less sure than the known error says. Those of linear gold(I) were 11 to 38% too small, and those of square-planar gold(III) up to 1.9 mm/s off, most of all where the measured one is near zero.", "At Mg and Ag, a coarser mesh of k-points may change the gradient by up to a quarter, or by 0.04 × 10²¹ V/m² where it is small.", "The remaining notes are on the crystal's structure and ground state.", "Learned potentials relaxed some other structures of this formula and put them higher, and DFT didn't calculate them, so one may still be lower."]}, "run_times": {"this_property": ["r²SCAN single point with electric field gradients (8 atoms, 2,860 k-points): 3.0 min on 4 vCPUs (Intel Xeon).", "r²SCAN single point with electric field gradients on a coarser k-mesh as a check (8 atoms, 1,296 k-points): 90 s on 4 vCPUs (Intel Xeon).", "r²SCAN single point (8 atoms, 588 k-points): 32 s on 4 vCPUs (AMD EPYC).", "Together these used 20 vCPU-minutes."]}}